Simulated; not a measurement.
{"formula": "V", "space_group": "Im-3m", "property": "relaxed structure and ground state", "method": {"name": "optB88-vdW", "program": "VASP 6.6.1", "in_general": "The crystal is relaxed with density functional theory in VASP, a plane-wave PAW code, using optB88-vdW, a nonlocal van der Waals functional, with spin. DFT starts from a learned potential's guess (PET-MAD or PET-OMat) where that lies near the starting structure, and from the starting structure too where the guess goes far. A few collinear magnetic orders are tried wherever a moment survives, and the relaxation keeps the starting symmetry unless such an order lowers it. All this is at 0 K, for perfectly ordered crystals, without zero-point energy, spin–orbit coupling or a Hubbard U. VASP gives the energies, forces and stresses, and our own optimiser moves the atoms and the cell, with the stress corrected for the finite cutoff."}, "values": {"volume_Å3_per_atom": 13.28, "density_g_per_cm3": 6.37, "formation_energy_eV_per_atom": 0.0, "band_gap_eV": 0.0, "magnetic_order": "none"}, "structure": {"cell": {"a": 2.984}, "sites": [["V", "2a", 0, 0, 0]], "relaxed_in": "optB88-vdW", "starting_structure": "a measured one from the Crystallography Open Database", "before_relaxation": {"space_group": "Im-3m", "cell": {"a": 3.026}, "sites": [["V", "2a", 0, 0, 0]]}}, "measured": ["Measured at 300 K: a = 3.026 Å (Evans et al., Inorganic Chemistry, 2009; COD 4302557). The relaxed volume is 4.1% smaller."], "notes_on_the_results": {"notes": ["Relaxed V: space group Im-3m, 1 atom in the primitive cell, 13.28 Å³ per atom, 6.37 g/cm³", "Neighbours: V has 14 V (8 at 2.58 and 6 at 2.98 Å).", "Formation energy: 0.000 eV per atom, from bcc V (space group Im-3m).", "Magnetism: no moments. No lower state came from starting with parallel or opposed spins.", "Band gap (optB88-vdW): none, so it is a metal. The density of states at the Fermi level, averaged over about 0.1 eV, is 1.84 per eV per atom."]}, "run_times": {"this_calculation": ["VASP, optB88-vdW single point, 7 runs (light settings): from 6 s (1 atom, 15×15×15 k-mesh) to 27 s (2 atoms, 2,048 k-points, spin-polarised) on 16 vCPUs, summing to 92 s.", "The learned potential PET-OMat, finite-difference Hessian to precondition DFT's relaxation, 2 runs (1 atom): 10 to 11 s each on 4 vCPUs (AMD EPYC).", "VASP, optB88-vdW relaxation, 2 runs (1 atom, 3 steps): 21 s (15×15×15 k-mesh) and 33 s (21×21×21 k-mesh) on 16 vCPUs.", "VASP, optB88-vdW single point with band energies (1 atom, 15×15×15 k-mesh, bands at 256 k-points): 16 s on 16 vCPUs (Intel Xeon).", "Together these used 45 vCPU-minutes."]}}